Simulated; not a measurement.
{"formula": "MnAs", "space_group": "P6_3/mmc", "property": "relaxed structure and ground state", "method": {"name": "OFR2", "program": "VASP 6.6.1", "in_general": "The crystal is relaxed with density functional theory in VASP, a plane-wave PAW code, using OFR2, a meta-GGA functional that takes the density's Laplacian in place of the orbitals' kinetic energy, with spin. DFT starts from a learned potential's guess (PET-MAD or PET-OMat) where that lies near the starting structure, and from the starting structure too where the guess goes far. A few collinear magnetic orders are tried wherever a moment survives, and the relaxation keeps the starting symmetry unless such an order lowers it. All this is at 0 K, for perfectly ordered crystals, without zero-point energy, spin–orbit coupling, a Hubbard U or long-range dispersion forces. VASP gives the energies, forces and stresses, and our own optimiser moves the atoms and the cell, with the stress corrected for the finite cutoff. In our tests 14 of 17 magnets with up to four atoms gave a result, for 4 to 38 core-hours each, and most larger ones hadn't after three hours on 16 CPUs. Its stress missed its energy's slope by enough to move the volumes of elemental H, Mn and Fe by 4 to 5%, and its forces on Zr were noisy by up to 0.08 eV/Å. Two elements that it doesn't take here converged in it to energies that seem too low by over 0.1 eV per atom, and a compound could do the same.", "caveats": ["In our tests this functional took one or more elements, which it isn't run on, to energies that seem too low by over 0.1 eV per atom. A compound could do the same.", "It is sometimes given in P6₃mc, a subgroup of this structure's P6₃/mmc."]}, "caution": "Some of these results are doubtful; see the notes after them.", "values": {"volume_Å3_per_atom": 15.8, "density_g_per_cm3": 6.82, "formation_energy_eV_per_atom": -0.321, "band_gap_eV": 0.0, "magnetic_order": "ferromagnetic", "net_spin_moment_μB_per_formula_unit": 3.06, "largest_atomic_spin_moment_μB": 3.06}, "structure": {"cell": {"a": 3.663, "c": 5.439}, "sites": [["Mn", "2a", 0, 0, 0], ["As", "2c", "1/3", "2/3", 0.25]], "relaxed_in": "OFR2", "starting_structure": "a measured one from the Crystallography Open Database", "before_relaxation": {"space_group": "P6_3/mmc", "cell": {"a": 3.71, "c": 5.691}, "sites": [["Mn", "2a", 0, 0, 0], ["As", "2c", "1/3", "2/3", 0.25]]}}, "measured": ["Measured at an unlisted temperature: a = 3.710 Å and c = 5.691 Å (Wyckoff, Crystal Structures, volume 1, 1963; COD 9008898). That cell is probably in the old kX units, and so may be 0.2% too short. The relaxed volume is 6.8% smaller."], "notes_on_the_results": {"notes": ["Relaxed MnAs: space group P6_3/mmc, 4 atoms in the primitive cell, 15.80 Å³ per atom, 6.82 g/cm³", "Neighbours: Mn has 6 As at 2.51 Å and 2 Mn at 2.72 Å [MnAs₆ octahedron, angles 86 to 94°]. As has 6 Mn at 2.51 Å.", "Formation energy: −0.321 eV per atom, from antiferromagnetic γ-Mn (space group I4/mmm, not its usual form) and grey As (space group R-3m).", "Magnetism: undecided, since the lowest states are too close to rank with confidence. One has opposed spins and no net moment, and the results here are for another, which is ferromagnetic, with a net moment of 3.06 μB per formula unit (μ₀M = 1.127 T). The moments within atomic spheres, whose radii are about 0.4 of each atom's shortest bond and so grow with it, are Mn 3.06, As −0.11 μB.", "This is the lowest state found from nine collinear starts. On the structure relaxed from parallel spins, rougher runs with fewer k-points give the states these energies in meV per Mn, by the share of Mn–Mn pairs that are opposed: parallel, 0; half at 2.72 Å, none at 3.66 Å and none at 6.34 Å, +10.4; none at 2.72 Å, 1/3 at 3.66 Å and 2/3 at 6.34 Å, +24; none at 2.72 Å, 2/3 at 3.66 Å and 2/3 at 6.34 Å, +50; all at 2.72 Å, none at 3.66 Å and none at 6.34 Å, +75. With each relaxed and with the full k-points, the best other state lies 2.2 meV per Mn higher. The best other state turns over less often than the simplest orders do, as with two layers up and two down, or unevenly, as with one spin in four. The lowest of those simplest orders lies at +33 meV per Mn with the full k-points. The list leaves out further states, from +52 up.", "Band gap (OFR2): none, so it is a metal. The density of states at the Fermi level, averaged over about 0.1 eV, is 0.59 per eV per atom. Its spin polarisation is 11%, in favour of the minority spin."]}, "run_times": {"this_calculation": ["The learned potential PET-OMat, first guess at the structure, which DFT may not use (4 atoms): 8 s on 4 vCPUs (Intel Xeon).", "VASP, OFR2 single point, 6 runs (spin-polarised, light settings): from 51 s (4 atoms, 100 k-points) to 2.6 min (8 atoms, 243 k-points) on 4 vCPUs, summing to 9.6 min.", "VASP, OFR2 single point, 8 runs (spin-polarised): from 2.5 min (8 atoms, 300 k-points, light settings) to 15 min (8 atoms, 400 k-points) on 16 vCPUs, summing to 65 min.", "The learned potential PET-OMat, finite-difference Hessian to precondition DFT's relaxation, 7 runs: from 8 s to 12 s (both of those: 4 atoms) on 4 vCPUs, summing to 75 s.", "VASP, OFR2 relaxation, 6 runs (spin-polarised): from 19 min (4 atoms, 405 k-points, 3 steps) to 2.0 h (4 atoms, 2,250 k-points, 9 steps) on 16 vCPUs, summing to 4.9 h.", "VASP, OFR2 relaxation (4 atoms, 2,250 k-points, spin-polarised, 8 steps): 57 min on 32 vCPUs (AMD EPYC).", "VASP, OFR2 single point with band energies (4 atoms, 2,250 k-points, bands at 152 k-points, spin-polarised): 9.7 min on 16 vCPUs (AMD EPYC).", "Together these used 130 vCPU-hours."]}}